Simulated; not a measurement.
{"formula": "Ti3CoIr2Ga2Al", "space_group": "Amm2", "property": "magnetic moments under pressure", "method": {"name": "r²SCAN, from cells of slightly less and more volume with the shape and atoms relaxed, at 0 K", "program": "dft", "known_error": "In our tests of r²SCAN on three strongly magnetic metals, the net moment's fall with pressure was within 12% of the measured one in two of them, but three times too small in YFe₂, and in 29 crystals whose d ln m/d ln V was 1 or more, another meta-GGA found no magnetic order in half, and typically differed by a factor of two in the rest."}, "notes": ["The values leave out spin–orbit coupling.", "The remaining notes are on the crystal's structure and ground state.", "r²SCAN puts the magnetic metals Cr, Fe and Co too low in energy beside many of their compounds, so one that has been made can seem unstable, most of all where that element is among its competing phases.", "r²SCAN can give a metal moments that are too large, or that the real one lacks, and can choose the wrong order."], "caution": "The crystal's structure or ground state is in some doubt; see the notes after the results.", "values": {"log_moment_slope_with_log_volume": 3.34, "hydrostatic_bulk_modulus_GPa": 186}, "structure": {"cell": {"a": 2.981, "b": 12.354, "c": 7.097}, "sites": [["Ti", "2a", 0, 0, 0], ["Ti", "4d", 0, 0.1919, 0.4345], ["Co", "2a", 0, 0, 0.6242], ["Ir", "4e", 0.5, 0.1645, 0.127], ["Ga", "4e", 0.5, 0.1365, 0.7587], ["Al", "2b", 0.5, 0, 0.3538]], "relaxed_in": "r²SCAN", "starting_structure": "a calculated one from the Open Quantum Materials Database"}, "ground_state": {"method": "r²SCAN", "program": "dft", "energy_above_hull_meV_per_atom": 34, "magnetic_order": "antiferromagnetic", "kind_of_order_is_decided_in_this_method": false}, "notes_on_the_results": {"notes": ["With 2% less and more volume (steps of 0.02 in ln V), and the shape and atoms relaxed, in the same magnetic order, the pressure changes by +3.88 and −3.54 GPa, which is a bulk modulus of 186 GPa. Each 1% of volume changes a by 0.42%, b by 0.30% and c by 0.28%.", "The integral of the spin density's size, which is 0.13 μB per atom, changes by −6.43% when squeezed and by +6.93% when stretched, so d ln m/d ln V is 3.34.", "The remaining notes are on the crystal's structure and ground state.", "The magnetic order is undecided, since the lowest states are too close to rank with confidence."]}, "run_times": {"this_property": ["r²SCAN relaxation in a fixed cell, 8 runs (36 atoms, 168 k-points, spin-polarised): from 3.7 min (2 steps) to 7.8 min (5 steps) on 16 vCPUs (AMD EPYC), summing to 40 min."]}}